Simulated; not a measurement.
{"formula": "BaIr2Sn2", "space_group": "P4/nmm", "property": "Mössbauer parameters", "of": {"nucleus": "119Sn"}, "method": {"name": "r²SCAN", "program": "dft", "known_error": "In our tests its isomer shifts missed 27 measured ones by 0.12 mm/s on average, and its splittings were typically a quarter off, and too large for tin(II)."}, "notes": ["The parameters are for atoms at rest. Velocities are for the γ ray of 23.87 keV. The splitting has the sign of eQVzz, for the excited level's tabulated quadrupole moment Q of −132 mb (Stone, IAEA, INDC(NDS)-0833, 2021). A site's number counts its element's sites in the structure's order.", "The isomer shift is against CaSnO₃ or SnO₂, from the density at the nucleus by a straight line that is fitted to the measured shifts of 27 sites. How well it ranks similar crystals hasn't been tested.", "Spin–orbit coupling is left out, which can move the gradients at and beside Ir and Sn. In our tests it moved some heavy elements' by next to nothing, and Bi's in Bi₂Se₃ by over half."], "values": {"sites": {"Sn1": {"isomer_shift_mm_per_s": 1.73, "quadrupole_splitting_mm_per_s": 0.72, "Vzz_1e21_V_per_m2": -8.72, "asymmetry": 0, "Vzz_axis": "along c"}, "Sn2": {"isomer_shift_mm_per_s": 1.64, "quadrupole_splitting_mm_per_s": 0.58, "Vzz_1e21_V_per_m2": -6.95, "asymmetry": 0, "Vzz_axis": "along c (towards a neighbouring Ir)"}}, "mean_isomer_shift_mm_per_s": 1.69}, "structure": {"origin_choice": 2, "cell": {"a": 4.592, "c": 11.035}, "sites": [["Ba", "2c", 0.25, 0.25, 0.2459], ["Ir", "2a", 0.75, 0.25, 0], ["Ir", "2c", 0.25, 0.25, 0.6276], ["Sn", "2b", 0.75, 0.25, 0.5], ["Sn", "2c", 0.25, 0.25, 0.8755]], "relaxed_in": "r²SCAN", "starting_structure": "a calculated one from the Open Quantum Materials Database"}, "ground_state": {"method": "r²SCAN", "program": "dft", "energy_above_hull_meV_per_atom": 14, "magnetic_order": "none"}, "notes_on_the_results": {"notes": ["By Löwdin's projections, Sn1's valence shell holds 1.36 s and 2.55 p electrons, of which the p orbital along the axis of Vzz holds 0.93 electrons, and the two across it 0.81 each on average; Sn2's valence shell holds 1.35 s and 2.73 p electrons, of which the p orbital along the axis of Vzz holds 0.97 electrons, and the two across it 0.88 each on average. These counts move charge from anions to cations, so they compare only between sites with like neighbours, and to about 0.03 electron. In our tests an imbalance of under 0.2 electron followed the gradient poorly. In a few test crystals an s electron was worth about +3.6 mm/s of shift, and a p electron −0.4."]}, "run_times": {"this_property": ["r²SCAN single point with electric field gradients (10 atoms, 1,620 k-points): 16 s on 16 vCPUs (AMD EPYC).", "r²SCAN single point with electric field gradients (10 atoms, 784 k-points): 33 s on 4 vCPUs (AMD EPYC).", "r²SCAN single point (10 atoms, 384 k-points): 26 s on 4 vCPUs (AMD EPYC).", "Together these used 8.2 vCPU-minutes."]}}